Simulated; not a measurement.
{"formula": "CuSO4·H2O", "space_group": "P-1", "property": "effective masses", "method": {"name": "r²SCAN+rVV10 without spin–orbit coupling or phonons, as the bare bands' conductivity masses, averaged over each edge's carriers at 300 K", "program": "The DFT code and BoltzTraP2 26.3.1"}, "notes": ["A carrier's mass is the harmonic mean over directions.", "The distance to the next band is the least at one k-point, among the states within 0.1 eV of the edge.", "The moments are held in their order, which a real crystal may have lost at 300 K. Another order, even of nearly the same energy, can halve or double a heavy mass.", "Values are capped at 50 mₑ. A heavier mass is only rough, and the interpolation's noise can make it far too light.", "The remaining notes are on the crystal's structure and ground state.", "Without a U, the gap in r²SCAN+rVV10 of a compound with moments on an open d shell can be several times too narrow.", "r²SCAN+rVV10 can choose the wrong magnetic order, or give one to a crystal that really has none."], "caution": "Some of these results are doubtful; see the notes after them.", "structure": {"cell": {"a": 4.987, "b": 5.162, "c": 7.521, "alpha": 109.64, "beta": 107.27, "gamma": 91.56}, "sites": [["Cu", "1a", 0, 0, 0], ["Cu", "1f", 0.5, 0, 0.5], ["H", "2i", -0.0109, 0.7853, 0.3233], ["H", "2i", 0.1849, 0.6303, 0.2083], ["S", "2i", 0.387, 0.6784, 0.7597], ["O", "2i", 0.1445, 0.8187, 0.275], ["O", "2i", 0.2566, 0.7358, 0.9196], ["O", "2i", 0.2761, 0.4004, 0.6099], ["O", "2i", 0.2992, 0.3137, 0.1498], ["O", "2i", 0.3346, 0.8997, 0.6746]], "relaxed_in": "r²SCAN+rVV10", "starting_structure": "a calculated one from the Alexandria database"}, "values": {"electron_mass_mₑ": "over 50", "electron_masses_by_direction_mₑ": {"at 5° from a": 24, "at 11° from b": "over 50", "at 9° from the normal to the ab plane": "over 50"}, "electron_density_of_states_mass_mₑ": 16, "effective_density_of_conduction_states_at_300_K_per_cm3": 1.6e+21, "distance_to_the_next_conduction_band_of_its_spin_eV": 0.09, "hole_mass_mₑ": 21, "hole_masses_by_direction_mₑ": {"at 6° from [111]": 11, "at 19° from [1−11]": 32, "at 21° from a": "over 50"}, "hole_density_of_states_mass_mₑ": 15, "effective_density_of_valence_states_at_300_K_per_cm3": 1.4e+21, "distance_to_the_next_valence_band_of_its_spin_eV": 0.08}, "ground_state": {"method": "r²SCAN+rVV10", "program": "dft", "energy_above_hull_meV_per_atom": 0, "magnetic_order": "antiferromagnetic"}, "notes_on_the_results": {"notes": ["Electrons: 24.1 mₑ at 5° from a, 81 at 11° from b and 190 at 9° from the normal to the ab plane, with a harmonic mean of 51. Their density-of-states mass, with all bands and valleys, is 16.1 mₑ. At the edge's own wavevector, the next band of its spin lies 0.17 eV higher. Among the states within 0.1 eV of the edge, that vertical distance falls to about 0.09 eV.", "Holes: 10.7 mₑ at 6° from [111], 31.8 at 19° from [1−11] and 65 at 21° from a, with a harmonic mean of 21.4. Their density-of-states mass, with all bands and valleys, is 14.9 mₑ. At the edge's own wavevector, the next band of its spin lies 0.20 eV lower. Among the states within 0.1 eV of the edge, that vertical distance falls to about 0.08 eV.", "The gap of these bands, 1.53 eV, is well under HSE06's, 4.24, but HSE06 can overstate the gaps of such compounds, so either may be the nearer.", "The magnetic cell is twice as large as the crystal's primitive cell. That folds the bands, so the next band can be the same one, brought from another wavevector."], "on_the_method": {"known_error": "We have no test on magnets or on bands as narrow as its electrons' and holes', whose masses depend strongly on the functional, and whose real carriers often hop as small polarons."}}, "run_times": {"this_property": ["r²SCAN+rVV10 single point with band energies, 5 runs (36 atoms, 120 k-points, spin-polarised): from 32 s (bands at 1 k-point) to 3.8 min (bands at 320 k-points) on 16 vCPUs, summing to 8.7 min.", "BoltzTraP2, band interpolation and Boltzmann transport (36 atoms, 12 bands, 128 irreducible k-points): 7 s on 4 vCPUs (AMD EPYC).", "Together these used 2.3 vCPU-hours."]}}